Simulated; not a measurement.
{"formula": "AgRhF6", "space_group": "P-1", "property": "band gap and magnetic moments under pressure", "method": {"name": "r²SCAN, from cells of slightly less and more volume with the shape and atoms relaxed, at 0 K", "program": "dft", "known_error": "In our tests of r²SCAN on nine mostly stiff crystals without moments, the gap's dE/d ln V was on average 1.0 eV from the measured one and its dE/dP 7 meV per GPa, though a soft crystal's error per GPa can be many times that, and those tests say nothing of a magnet's slopes."}, "notes": ["The remaining notes are on the crystal's structure and ground state.", "r²SCAN can choose the wrong magnetic order, or give one to a crystal that really has none."], "caution": "Some of these results are doubtful; see the notes after them.", "structure": {"cell": {"a": 4.986, "b": 5.034, "c": 5.551, "alpha": 113.66, "beta": 91.44, "gamma": 118.79}, "sites": [["Ag", "1a", 0, 0, 0], ["Rh", "1f", 0.5, 0, 0.5], ["F", "2i", 0.1222, 0.5741, 0.2775], ["F", "2i", 0.2677, 0.1524, 0.7212], ["F", "2i", 0.4355, 0.1728, 0.2641]], "relaxed_in": "r²SCAN", "starting_structure": "a calculated one from the Alexandria database"}, "values": {"gap_slope_with_pressure_meV_per_GPa": -0.2, "gap_slope_with_log_volume_eV": 0.01, "least_direct_gap_slope_with_log_volume_eV": -0.2, "log_moment_slope_with_log_volume": -0.01, "hydrostatic_bulk_modulus_GPa": 28.3}, "ground_state": {"method": "r²SCAN", "program": "dft", "energy_above_hull_meV_per_atom": 0, "band_gap_eV": 0.11, "magnetic_order": "ferromagnetic"}, "notes_on_the_results": {"notes": ["With 1% less and more volume (steps of 0.01 in ln V), and the shape and atoms relaxed, in the same magnetic order, the pressure changes by +0.29 and −0.28 GPa, which is a bulk modulus of 28.3 GPa. Each 1% of volume changes a by 0.31%, b by 0.40% and c by 0.17%, and the angles too.", "The r²SCAN gap changes by 0 meV when squeezed and by 0 meV when stretched, so dE/d ln V is 0.01 eV and dE/dP is −0.2 meV per GPa.", "The least direct gap changes by +2 meV when squeezed and by −2 meV when stretched, so its dE/d ln V is −0.20 eV and its dE/dP is 7.2 meV per GPa.", "The integral of the spin density's size, which is 0.26 μB per atom, changes by +0.01% when squeezed and by −0.01% when stretched, so d ln m/d ln V is −0.01. The net moment doesn't change.", "A slope of under 1 eV in the volume is within the method's error, so even its sign is unsure.", "The remaining notes are on the crystal's structure and ground state.", "The crystal's relaxation began in space group C2/m with 8 atoms in the primitive cell, and didn't keep that symmetry.", "Without a U, the gap in r²SCAN of a compound with moments on an open d shell can be several times too narrow.", "The ground state leaves out spin–orbit coupling, which is strong on Rh, and can change or remove the moments, and with them the order and any gap."]}, "run_times": {"this_property": ["r²SCAN relaxation in a fixed cell, 9 runs (32 atoms, 100 k-points, spin-polarised): from 1.7 min (1 step) to 7.0 min (6 steps) on 16 vCPUs, summing to 32 min.", "r²SCAN single point, 3 runs (8 atoms, 432 k-points, spin-polarised): 12 to 18 s each on 16 vCPUs, summing to 44 s.", "r²SCAN single point with band energies, 3 runs (8 atoms, 432 k-points, bands at 607 k-points, spin-polarised): 16 to 65 s each on 16 vCPUs, summing to 2.0 min.", "Together these used 9.2 vCPU-hours."]}}